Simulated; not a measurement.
{"formula": "LiIO4", "space_group": "P2_1/c", "property": "surface energy and band edges", "of": {"face": "(1 0 -1)", "termination": "half a plane of O, with half a plane of O at 0.76 Å, O at 0.92 Å, O at 1.07 Å, I at 1.46 Å, 2 Li at 1.63 Å, I at 1.79 Å, O at 2.18 Å, O at 2.34 Å, 2 O at 2.52 Å, 2 O at 3.28 Å and O at 3.46 Å beneath it as cut"}, "method": {"name": "r²SCAN on a slab, with HSE06 for the band edges that are marked so", "program": "dft", "known_error": "In our tests on ten faces, ionisation energies were on average 0.4 eV off in HSE06 and 0.8 in r²SCAN, and up to 1.1 and 1.7 too low (MgO), and seven faces' affinities 0.3 and 0.4 eV off on average, and up to 0.9 and 1.2; the surface energy is untested."}, "notes": ["The band edges are the crystal's own, and leave out the face's states in the gap.", "The cut isn't flat, but goes round some atoms.", "The cut breaks 8.8 Li–O (2.00 to 2.11 Å) bonds per nm², for the two new faces together.", "The slab is bare and stoichiometric. A learned potential (PET-OMat) chose its cut and starting positions, from which r²SCAN relaxed it, with its middle held. A reconstruction may have been missed.", "The values leave out spin–orbit coupling.", "The remaining notes are on the crystal's structure and ground state.", "The gap in r²SCAN is typically 20 to 30% too narrow, by our tests."], "caution": "Some of these results are doubtful; see the notes after them.", "structure": {"cell": {"a": 5.264, "b": 8.531, "c": 8.355, "beta": 112.83}, "sites": [["Li", "4e", 0.0821, 0.0362, 0.333], ["I", "4e", 0.3523, 0.7048, 0.5702], ["O", "4e", 0.1313, 0.6287, 0.0208], ["O", "4e", 0.2469, 0.5787, 0.3873], ["O", "4e", 0.3032, 0.2339, 0.3724], ["O", "4e", 0.3283, 0.6024, 0.7481]], "relaxed_in": "r²SCAN", "starting_structure": "a measured one from the Crystallography Open Database", "slab": {"atoms": 96, "thickness_A": 20.4, "surface_cell": {"a": 7.96, "b": 8.53, "gamma": 90.0}}}, "values": {"surface_energy_J_per_m2": 0.26, "ionisation_energy_eV": 9.36, "electron_affinity_eV": 6.45, "ionisation_energy_hse06_eV": 10.27, "electron_affinity_hse06_eV": 6.06, "gap_at_face_eV": 2.47, "filled_surface_states_above_valence_top_eV": 0.44, "tensile_surface_stress_averaged_over_directions_N_per_m": 0.1, "outer_atoms_move_out_from_slab_middle_A": {"O": 0.11}}, "ground_state": {"method": "r²SCAN", "program": "dft", "energy_above_hull_meV_per_atom": 151, "magnetic_order": "none"}, "notes_on_the_results": {"notes": ["Another cut of this face, which the learned potential puts about as low or lower, wasn't calculated to the end or failed a check."]}, "run_times": {"this_property": ["The learned potential PET-OMat, first guess at the structure, which DFT may not use (24 atoms): 8 s on 4 vCPUs (AMD EPYC).", "The learned potential PET-OMat, screening and relaxations of candidate slabs, 5 runs: from 10 s (at most 128 atoms) to 10 min (at most 128 atoms, 12 faces) on 16 vCPUs, summing to 29 min.", "r²SCAN relaxation in a fixed cell, 7 runs (cell with vacuum): from 38 s (96 atoms, 6 k-points, 5 steps) to 21 min (288 atoms, 10 k-points, 19 steps) on 16 vCPUs, summing to 44 min.", "r²SCAN single point, 13 runs: from 7 s (24 atoms, 96 k-points) to 5.9 min (288 atoms, 14 k-points, cell with vacuum) on 16 vCPUs, summing to 19 min.", "r²SCAN single point (24 atoms, 45 k-points): 28 s on 4 vCPUs (Intel Xeon).", "r²SCAN single point with band energies, 3 runs (cell with vacuum): from 61 s (96 atoms, 9 k-points, bands at 20 k-points) to 9.1 min (288 atoms, 14 k-points, bands at 10 k-points) on 16 vCPUs (AMD EPYC), summing to 12 min.", "r²SCAN single point with band energies, 2 runs (24 atoms, bands at 1 k-point): 11 s (24 k-points) and 13 s (36 k-points) on 4 vCPUs (Intel Xeon).", "HSE06 single point with band energies (24 atoms, 36 k-points, bands at 1 k-point): 15 s on 16 vCPUs (AMD EPYC).", "HSE06 single point, 2 runs (72 atoms, 4 k-points, cell with vacuum): 74 to 99 s each on 16 vCPUs (AMD EPYC).", "Together these used 29 vCPU-hours.", "These runs were for 4 cuts of its faces together."]}}